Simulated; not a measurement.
{"formula": "Mn2AuGe2", "space_group": "Pmma", "property": "electric field gradients and quadrupole couplings", "method": {"name": "r²SCAN", "program": "dft", "known_error": "These runs use the DFT code's usual PAW data, as the ground state did."}, "notes": ["The gradients are for atoms at rest. Vzz is the tensor's principal value of largest size. A coupling is the size of eQVzz/h, for the isotope's tabulated quadrupole moment Q (Stone, IAEA, INDC(NDS)-0833, 2021). A site's number counts its element's sites in the structure's order.", "Spin–orbit coupling is left out, which can move the gradients at and beside Au. In our tests it moved some heavy elements' by next to nothing, and Bi's in Bi₂Se₃ by over half.", "The remaining notes are on the crystal's structure and ground state.", "r²SCAN can give a metal moments that are too large, or that the real one lacks, and can choose the wrong order.", "r²SCAN's large moments on Mn made several metals' volumes over 5% too large in our tests."], "caution": "Some of these results are doubtful; see the notes after them.", "structure": {"cell": {"a": 5.356, "b": 4.19, "c": 7.284}, "sites": [["Mn", "2a", 0, 0, 0], ["Mn", "2e", 0.25, 0, 0.3275], ["Au", "2d", 0, 0.5, 0.5], ["Ge", "2e", 0.25, 0, 0.6978], ["Ge", "2f", 0.25, 0.5, 0.0953]], "relaxed_in": "r²SCAN", "starting_structure": "a calculated one from the Open Quantum Materials Database"}, "values": {"sites": {"Mn1": {"Vzz_1e21_V_per_m2": -4.23, "asymmetry": 0.61, "isotope": "55Mn", "quadrupole_coupling_size_MHz": 33.7, "highest_NQR_line_MHz": 9.52}, "Mn2": {"Vzz_1e21_V_per_m2": 1.9, "asymmetry": 0.98, "isotope": "55Mn", "quadrupole_coupling_size_MHz": 15.1, "highest_NQR_line_MHz": 4.02}, "Au": {"Vzz_1e21_V_per_m2": 17.4, "asymmetry": 0.95, "Vzz_axis": "at 84° to its shortest bond (to Au)", "isotope": "197Au", "quadrupole_coupling_size_MHz": 230, "highest_NQR_line_MHz": 131}, "Ge1": {"Vzz_1e21_V_per_m2": 16.3, "asymmetry": 0.01, "isotope": "73Ge", "quadrupole_coupling_size_MHz": 77.4, "highest_NQR_line_MHz": 12.9}, "Ge2": {"Vzz_1e21_V_per_m2": -16.3, "asymmetry": 0.2, "isotope": "73Ge", "quadrupole_coupling_size_MHz": 77.4, "highest_NQR_line_MHz": 12.9}}}, "ground_state": {"method": "r²SCAN", "program": "dft", "energy_above_hull_meV_per_atom": 132, "magnetic_order": "ferrimagnetic"}, "notes_on_the_results": {"notes": ["By Löwdin's projections in the DFT code, Au's d orbitals hold 9.64 electrons, and dxy + dx²−y² − (dxz + dyz)/2 − dz² is −0.05, with z along the axis of Vzz. These counts move charge from anions to cations, so they compare only between sites with like neighbours, and to about 0.03 electron. A positive imbalance makes Vzz more positive, but uneven p orbitals, which aren't counted, often outweigh it.", "The gradient at Au is less sure than the known error says. Those of linear gold(I) were 11 to 38% too small, and those of square-planar gold(III) up to 1.9 mm/s off, most of all where the measured one is near zero.", "At Mn1, Mn2, Ge1 and Ge2, a coarser mesh of k-points may change the gradient by up to a quarter, or by 0.04 × 10²¹ V/m² where it is small.", "The gradients are those of the magnetic state, whose order, uneven filling of the orbitals or slight distortion can give a site a gradient or an asymmetry that the structure's symmetry forbids. Where it makes a site's atoms differ, the largest is given. Vzz runs from +0.28 to +1.90 at Mn2, from +15.0 to +16.3 at Ge1 and from −16.3 to −14.2 at Ge2. An NQR line leaves out the hyperfine field of that order, which would split it.", "Where the asymmetry is near 1, Vzz's sign and axis say little.", "The remaining notes are on the crystal's structure and ground state.", "In its magnetic order, a distortion shifts atoms by up to 0.03 Å, which is averaged out in the structure that is given."]}, "run_times": {"this_property": ["r²SCAN single point with electric field gradients (10 atoms, 2,464 k-points, spin-polarised): 1.9 min on 16 vCPUs (Intel Xeon).", "r²SCAN single point with electric field gradients on a coarser k-mesh as a check (10 atoms, 1,176 k-points, spin-polarised): 85 s on 16 vCPUs (Intel Xeon).", "r²SCAN single point (10 atoms, 540 k-points, spin-polarised): 1.8 min on 16 vCPUs (Intel Xeon).", "Together these used 82 vCPU-minutes."]}}